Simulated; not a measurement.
{"formula": "Ti2V2Mo3", "space_group": "R-3m", "property": "magnetic ground state among collinear orders", "method": {"name": "r²SCAN", "program": "dft", "known_error": "On metals of V to Ni other than oxides and halides in our tests, it told rightly whether a magnet has a net moment or is an antiferromagnet in 82 of 96, made strong magnets' net moments 14% too large on average, and gave moments to 13 of 22 that have no magnetic order. Its competing phases and elements may have used any of our builds. Put on one zero, their energies agreed within 0.13 meV per atom in nine of ten, but about one magnetic run in fifty ended in another state."}, "notes": ["The moments are spins alone, and a site's is that within a sphere whose radius is about 0.4 of its atom's shortest bond.", "A label such as Mo1 counts that element's sites, in the structure's order.", "Moments that are too large can reverse the polarisation's sign, as they do in iron.", "In our tests r²SCAN made most magnetic metals' net moments too large, a few by over half. A weak moment can be several times too large, and even a large one may not be real."], "caution": "Some of these results are doubtful; see the notes after them.", "values": {"magnetic_order": "ferromagnetic", "kind_of_order_is_decided_in_this_method": true, "net_moment_μB_per_formula_unit": 3.15, "magnetisation_T": 0.34, "site_moments_μB": {"Ti": 0.44, "V": 1.14, "Mo1": -0.49, "Mo2": -0.05}, "spin_polarisation_at_fermi_level_percent": -41, "list_of_orders": [{"order": "parallel spins", "energy_meV_per_magnetic_atom": 0}, {"order": "spins opposed in none of the Ti–V pairs at 2.68 Å, all of the Mo1–V pairs at 2.68 Å, all of the Ti–Ti pairs at 2.86 Å, none of the V–V pairs at 3.09 Å and all at 5.29 Å (0.3 μB on Ti)", "energy_meV_per_magnetic_atom": 30}, {"order": "spins opposed in 2/3 of the Mo1–V pairs at 2.68 Å, 2/3 of the V–V pairs at 3.09 Å and 1/3 at 5.29 Å (no moment on Ti and 0.2 μB on Mo)", "energy_meV_per_magnetic_atom": 54}]}, "structure": {"cell": {"a": 4.387, "c": 19.275}, "sites": [["Ti", "6c", 0, 0, 0.4258], ["V", "6c", 0, 0, 0.2872], ["Mo", "3a", 0, 0, 0], ["Mo", "6c", 0, 0, 0.1457]], "relaxed_in": "r²SCAN", "starting_structure": "a calculated one from the Alexandria database"}, "ground_state": {"method": "r²SCAN", "program": "dft", "energy_above_hull_meV_per_atom": 38}, "notes_on_the_results": {"notes": ["By their coarse meshes of k-points, the list's energies can be several meV off.", "The polarisation is averaged over about 0.1 eV, and is negative since it favours the minority spin.", "The opposed moments on Mo are too small to count in the order's name, and over 0.5 μB they would make it ferrimagnetic.", "This is the lowest state found from 20 collinear starts. The list's distances and energies, per V, are from rougher runs with fewer k-points, on the structure relaxed from parallel spins. With the two compared states relaxed and with the full k-points, the best other state lies 25 meV per V higher. The list leaves out further states, from +58 up."]}}